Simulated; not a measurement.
{"formula": "LaInMo2O8", "space_group": "P-3m1", "property": "refractive index and optical absorption", "method": {"name": "r²SCAN+U by independent particles, moved to HSE06's gap, without excitons, local fields, phonons or spin–orbit coupling", "program": "dft", "known_error": "In our tests on 54 crystals with direct gaps over 1.2 eV, it missed the refractive index measured below the gap by 3% on average, while Abbe numbers were about a quarter too high, and absorption near the edge was often only half the measured."}, "notes": ["r²SCAN+U misplaces the f levels of La, so the transitions from or to them are unreliable.", "The onsets share the error of HSE06's gap. In our tests on 35 oxides of early transition metals to which it gave over 4 eV, HSE06's gap was always wider than the measured one, mostly an edge of absorption, by 1.0 eV on average.", "The remaining notes are on the crystal's structure and ground state.", "In our tests on oxides, the gap in r²SCAN with a U missed measured ones by 0.5 eV on average, and was about as often too wide as too narrow."], "values": {"refractive_index_at_long_wavelengths": 1.92, "electronic_permittivity": 3.69, "refractive_index_at_589_nm": 1.98, "refractive_index_at_589_nm_by_polarisation": {"across c": 1.97, "along c": 2.0}, "birefringence_at_long_wavelengths": 0.031, "birefringence_at_589_nm": 0.023, "abbe_number": 21, "onset_of_direct_absorption_at_1_per_μm_eV": 4.08, "onset_above_band_gap_eV": 0.02, "onset_of_direct_absorption_at_10_per_μm_eV": 4.4, "direct_absorption_at_589_nm_per_μm": 0, "efficiency_of_an_ideal_solar_cell_0.5_μm_thick_by_direct_absorption_percent": 0.0}, "structure": {"cell": {"a": 6.108, "c": 7.619}, "sites": [["La", "1a", 0, 0, 0], ["In", "1b", 0, 0, 0.5], ["Mo", "2d", "1/3", "2/3", 0.2798], ["O", "2d", "1/3", "2/3", 0.5054], ["O", "6i", 0.1739, 0.8261, 0.2026]], "relaxed_in": "r²SCAN+U (U = 2.7 eV on Mo)", "starting_structure": "a calculated one from the Open Quantum Materials Database"}, "ground_state": {"method": "r²SCAN+U", "program": "dft", "energy_above_hull_meV_per_atom": 190, "magnetic_order": "none"}, "notes_on_the_results": {"notes": ["Every transition is moved up by 0.66 eV, which makes the least direct gap 4.06 eV, as in HSE06. That is also its band gap.", "The transition across r²SCAN+U's least direct gap, at A, is allowed: its Kane energy 2|p|²/m is 1.08 eV, as a mean over polarisations (1.6 across c and 0.00 along c). That is summed over the 2 transitions within about 0.03 eV of the lowest.", "Some polarisation reaches 1 per μm at 4.06 eV, and at 4.34 eV all of them do, a spread of 0.28 eV. By axis, it is first reached at 4.06 eV across c and 4.34 eV along c.", "Up to 11 eV, the mean ε₂, smoothed by 0.1 eV, has peaks of 2.1 at 4.7 eV, 7.6 at 5.8 eV, 4.4 at 6.9 eV and 5.6 at 8.4 eV."]}, "run_times": {"this_property": ["HSE06 single point with band energies (12 atoms, 18 k-points, bands at 2 k-points): 12 s on 16 vCPUs (AMD EPYC).", "r²SCAN+U single point with independent-particle optics (12 atoms, 144 k-points, 120 bands, k·p interpolation between the k-points): 58 s on 4 vCPUs (AMD EPYC).", "r²SCAN+U single point with independent-particle optics (12 atoms, 144 k-points, 1 k-point for the optics, 45 empty bands): 21 s on 4 vCPUs (AMD EPYC).", "Together these used 8.5 vCPU-minutes."]}}